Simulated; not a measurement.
{"formula": "CuMgO2", "space_group": "Cmme", "property": "surface energy and band edges", "of": {"face": "(2 2 1)", "termination": "half a plane of Cu, with O at 0.19 Å beneath it as cut"}, "method": {"name": "r²SCAN on a slab", "program": "dft"}, "notes": ["Those differ slightly, which adds to the error of any difference between the runs, and can by itself fail a check.", "The cut leaves half of one plane on each side, and a face that ends in a whole plane can have very different values.", "The cut breaks 20.2 Cu–O (1.95 to 2.37 Å) and 15.1 Mg–O (2.06 to 2.15 Å) bonds per nm², for the two new faces together.", "The slab is bare and stoichiometric. A learned potential (PET-OMat) chose its cut and starting positions, from which r²SCAN relaxed it, with its middle held.", "The remaining notes are on the crystal's structure and ground state.", "r²SCAN can choose the wrong magnetic order, or give one to a crystal that really has none."], "caution": "Some of these results are doubtful; see the notes after them.", "structure": {"cell": {"a": 6.068, "b": 8.148, "c": 3.05}, "sites": [["Cu", "4e", 0.25, 0.25, 0], ["Mg", "4d", 0, 0, 0.5], ["O", "4a", 0.25, 0, 0], ["O", "4g", 0, 0.25, 0.4017]], "relaxed_in": "r²SCAN", "starting_structure": "a calculated one from the Materials Project", "slab": {"atoms": 144, "thickness_A": 17.1, "surface_cell": {"a": 8.6, "b": 10.16, "gamma": 114.9}}}, "values": {"surface_energy_J_per_m2": null, "ionisation_energy_eV": null, "electron_affinity_eV": null}, "ground_state": {"method": "r²SCAN", "program": "dft", "energy_above_hull_meV_per_atom": 38, "magnetic_order": "antiferromagnetic"}, "notes_on_the_results": {"notes": ["The slab, or the cell that it's set against, may not have kept the crystal's state of spins and orbitals, since the slab has under a quarter of that cell's gap. So its figures are unreliable, and none is given as a value.", "The remaining notes are on the crystal's structure and ground state.", "Learned potentials relaxed some other structures of this formula and put them higher, and DFT didn't calculate them, so one may still be lower.", "Without a U, the gap in r²SCAN of a compound with moments on an open d shell can be several times too narrow."], "on_the_method": {"known_error": "None applies, since it gives no value."}}, "run_times": {"this_property": ["The learned potential PET-OMat, first guess at the structure, which DFT may not use (16 atoms): 7 s on 4 vCPUs (Intel Xeon).", "The learned potential PET-OMat, screening and relaxations of candidate slabs, 4 runs: from 59 s (at most 96 atoms, 1 face) to 3.6 min (at most 96 atoms, 11 faces) on 16 vCPUs (AMD EPYC), summing to 9.0 min.", "r²SCAN relaxation in a fixed cell, 11 runs (spin-polarised, cell with vacuum): from 41 s (32 atoms, 32 k-points, 5 steps) to 10 min (144 atoms, 9 k-points, 5 steps) on 16 vCPUs (AMD EPYC), summing to 46 min.", "r²SCAN relaxation in a fixed cell (144 atoms, 20 k-points, spin-polarised, cell with vacuum, 4 steps): 7.3 min on 32 vCPUs (AMD EPYC).", "r²SCAN single point, 17 runs (spin-polarised): from 10 s (16 atoms, 250 k-points) to 6.5 min (144 atoms, 12 k-points, cell with vacuum) on 16 vCPUs (AMD EPYC), summing to 36 min.", "r²SCAN single point with band energies, 3 runs (spin-polarised, cell with vacuum): from 2.7 min (48 atoms, 162 k-points, bands at 28 k-points) to 14 min (144 atoms, 12 k-points, bands at 17 k-points) on 16 vCPUs (AMD EPYC), summing to 24 min.", "r²SCAN single point with band energies, 2 runs (16 atoms, bands at 1 k-point, spin-polarised): 14 s (48 k-points) and 24 s (180 k-points) on 4 vCPUs (AMD EPYC).", "HSE06 single point with band energies (16 atoms, 48 k-points, bands at 2 k-points, spin-polarised): 30 s on 16 vCPUs (AMD EPYC).", "HSE06 single point, with its SCF unconverged, 2 runs (80 atoms, 9 k-points, spin-polarised, cell with vacuum): 13 to 29 min each on 32 vCPUs (AMD EPYC).", "HSE06 single point (32 atoms, 28 k-points, spin-polarised, cell with vacuum): 39 min on 16 vCPUs (AMD EPYC).", "HSE06 single point, unfinished, 2 runs (96 atoms, spin-polarised, cell with vacuum): 5.0 h (4 k-points) and 5.0 h (6 k-points) on 32 vCPUs (AMD EPYC).", "r²SCAN single point (144 atoms, 42 k-points, spin-polarised, cell with vacuum): 30 min on 32 vCPUs (AMD EPYC).", "r²SCAN single point with band energies (144 atoms, 42 k-points, bands at 17 k-points, spin-polarised, cell with vacuum): 1.9 h on 32 vCPUs (Intel Xeon).", "Together these used 464 vCPU-hours.", "These runs were for 4 cuts of its faces together."]}}